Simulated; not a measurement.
{"formula": "Sc3Mg12Ag", "space_group": "P4/mmm", "property": "electric field gradients and quadrupole couplings", "method": {"name": "r²SCAN", "program": "dft", "known_error": "In our tests on 74 crystals, none a known magnet or with a U, 83 quadrupole couplings lay typically 10% from the measured ones, but small ones can be far off, and in four salts with nearly degenerate d orbitals Fe's Mössbauer splittings were mostly 1.6 to 3 times too large."}, "notes": ["The gradients are for atoms at rest. Vzz is the tensor's principal value of largest size. A coupling is the size of eQVzz/h, for the isotope's tabulated quadrupole moment Q (Stone, IAEA, INDC(NDS)-0833, 2021). A site's number counts its element's sites in the structure's order.", "The gradients are those of the magnetic state, whose order, uneven filling of the orbitals or slight distortion can give a site a gradient or an asymmetry that the structure's symmetry forbids. Where it makes a site's atoms differ, the largest is given. An NQR line leaves out the hyperfine field of that order, which would split it."], "caution": "Some of these results are doubtful; see the notes after them.", "structure": {"cell": {"a": 4.53, "c": 17.267}, "sites": [["Sc", "1a", 0, 0, 0], ["Sc", "2g", 0, 0, 0.2587], ["Mg", "1c", 0.5, 0.5, 0], ["Mg", "1d", 0.5, 0.5, 0.5], ["Mg", "2h", 0.5, 0.5, 0.2626], ["Mg", "4i", 0, 0.5, 0.1299], ["Mg", "4i", 0, 0.5, 0.389], ["Ag", "1b", 0, 0, 0.5]], "relaxed_in": "r²SCAN", "starting_structure": "a calculated one from the Alexandria database"}, "values": {"sites": {"Sc1": {"Vzz_1e21_V_per_m2": 0.02}, "Sc2": {"Vzz_1e21_V_per_m2": 0.65, "asymmetry": 0.0, "Vzz_axis": "along c", "isotope": "45Sc", "quadrupole_coupling_size_MHz": 3.46, "highest_NQR_line_MHz": 0.741}, "Mg1": {"Vzz_1e21_V_per_m2": 0.91, "asymmetry": 0.0, "isotope": "25Mg", "quadrupole_coupling_size_MHz": 4.38, "highest_NQR_line_MHz": 1.31}, "Mg2": {"Vzz_1e21_V_per_m2": 0.69, "asymmetry": 0.0, "isotope": "25Mg", "quadrupole_coupling_size_MHz": 3.31, "highest_NQR_line_MHz": 0.992}, "Mg3": {"Vzz_1e21_V_per_m2": 0.7, "asymmetry": 0.0, "isotope": "25Mg", "quadrupole_coupling_size_MHz": 3.39, "highest_NQR_line_MHz": 1.02}, "Mg4": {"Vzz_1e21_V_per_m2": 0.89, "asymmetry": 0.09, "isotope": "25Mg", "quadrupole_coupling_size_MHz": 4.29, "highest_NQR_line_MHz": 1.28}, "Mg5": {"Vzz_1e21_V_per_m2": 0.33, "asymmetry": 0.12, "isotope": "25Mg", "quadrupole_coupling_size_MHz": 1.61, "highest_NQR_line_MHz": 0.481}, "Ag": {"Vzz_1e21_V_per_m2": 0.16, "asymmetry": 0.0}}}, "ground_state": {"method": "r²SCAN", "program": "dft", "energy_above_hull_meV_per_atom": 18, "magnetic_order": "antiferromagnetic"}, "notes_on_the_results": {"notes": ["At Sc1, a coarser mesh of k-points changes the gradient by 66%.", "At Sc2, a coarser mesh of k-points changes the gradient by 5%.", "At Mg1, Mg2, Mg3, Mg4, Mg5 and Ag, a coarser mesh of k-points may change the gradient by up to a quarter, or by 0.04 × 10²¹ V/m² where it is small.", "At Sc1 the asymmetry comes out as 0.00, with Vzz along c, and 45Sc's coupling and highest NQR line as 0.121 and 0.026 MHz. Only Vzz is given as a value, and it shows only that the gradient is near zero, since in a metal so small a one may be mostly the k-mesh's noise.", "The remaining notes are on the crystal's structure and ground state.", "Only some starts reach its moments, and DFT often gives such a metal moments that the real one lacks, so this one's may not be real."]}, "run_times": {"this_property": ["r²SCAN single point with electric field gradients, 2 runs (32 atoms, spin-polarised): 42 s (100 k-points) and 59 s (128 k-points) on 16 vCPUs (AMD EPYC)."]}}